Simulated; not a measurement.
{"formula": "Y3CuGa3Si2", "space_group": "P-62m", "property": "orbital make-up of the electronic states", "method": {"name": "r²SCAN, with Löwdin's projections of the states", "program": "our DFT code", "known_error": "In our tests on 61 crystals, our DFT code and VASP agreed within 0.05 eV on a centre and 1 point on a share nine times in ten, but another choice of orbitals often changes a share by 10 to 60% of itself, and typically moves a centre by 0.1 eV, or by 0.3 for an early metal's d and 0.7 for a metal's p."}, "notes": ["Our DFT code projects the states on free atoms' orbitals, made orthogonal by Löwdin's method, and our own script averages over energy, so counts and shares are approximate.", "A shell's centre is the mean energy of the middle 80% of its filled states, over all its element's atoms, and its marks are the means around their 10% and 90% points. Its count includes its share of the bonds, so a formally empty shell has one too.", "Energies are from the Fermi level, and states are counted down to −12 eV, or −17 for Y 4d, Ga 4s, Ga 4p and Si 3p. A shell may have gaps between its marks, so its centre is a mean and needn't be a level. Weight in a distant band can pull a mark far out, and the centre too.", "Densities of states are of both spins, and are converged to about 5%, except beside narrow peaks and in dips. Those at the Fermi level are averaged over about 0.1 eV, so beside a steep edge they take in its tail.", "The rest of the states lies in shells that aren't named, such as most elements' outer s, or in no orbital, as between the atoms. Most metals' empty p shells aren't projected on, so their neighbours' counts and shares take in part of that weight.", "The d shell of Y is wide enough to take in part of the neighbours' states, so its weight in the filled states and at the Fermi level can be too high."], "values": {"filled_shells": {"Y 4d": {"electrons_per_atom": 2.2, "centre_eV": -2.7, "lower_mark_eV": -7.4, "upper_mark_eV": -0.4}, "Cu 3d": {"electrons_per_atom": 9.7, "centre_eV": -3.71, "lower_mark_eV": -4.2, "upper_mark_eV": -2.9}, "Ga 4s": {"electrons_per_atom": 1.1, "centre_eV": -6.72, "lower_mark_eV": -9.7, "upper_mark_eV": -1.7}, "Ga 4p": {"electrons_per_atom": 2.2, "centre_eV": -3.5, "lower_mark_eV": -8.1, "upper_mark_eV": -0.9}, "Si 3p": {"electrons_per_atom": 2.9, "centre_eV": -2.96, "lower_mark_eV": -6.3, "upper_mark_eV": -1.2}}, "states_at_the_fermi_level_per_eV_per_atom": 0.35, "mean_states_per_eV_per_atom_in_ranges_from_the_fermi_level": {"−1.5 to 0 eV": 0.34, "−0.3 to 0 eV": 0.43, "0 to 0.3 eV": 0.32, "0 to 1.5 eV": 0.46}, "shares_at_the_fermi_level_percent": {"Y 4d": 49, "Ga 4p": 18, "Si 3p": 15, "Ga 4s": 6, "Cu 3d": 5, "the rest": 6}, "states_at_the_fermi_level_per_eV_per_atom_of_its_element": {"Y 4d": 0.52, "Cu 3d": 0.14, "Ga 4s": 0.067, "Ga 4p": 0.19, "Si 3p": 0.24}}, "structure": {"cell": {"a": 6.916, "c": 4.142}, "sites": [["Y", "3f", 0.4028, 0, 0], ["Cu", "1a", 0, 0, 0], ["Ga", "3g", 0.7603, 0, 0.5], ["Si", "2d", "1/3", "2/3", 0.5]], "relaxed_in": "r²SCAN", "starting_structure": "a calculated one from the Alexandria database"}, "ground_state": {"method": "r²SCAN", "program": "our DFT code", "energy_above_hull_meV_per_atom": 120, "magnetic_order": "none"}, "notes_on_the_results": {"notes": ["Within 1.5 eV of the Fermi level the density of states, per eV and atom and averaged over about 0.1 eV, is highest (0.77) at +1.30 eV. Within 1.5 eV of the Fermi level it is lowest (0.19) at −1.05 eV."]}, "run_times": {"this_property": ["Our DFT code, r²SCAN single point with density of states (9 atoms, 324 k-points, 1,936-point k-mesh for the density of states): 21 s on 16 vCPUs (AMD EPYC)."]}}